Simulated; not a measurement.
{"formula": "YNiPdSn", "space_group": "F-43m", "property": "Mössbauer parameters", "of": {"nucleus": "119Sn"}, "method": {"name": "r²SCAN", "program": "dft", "known_error": "In our tests its isomer shifts missed 27 measured ones by 0.12 mm/s on average, and its splittings were typically a quarter off, and too large for tin(II)."}, "notes": ["The parameters are for atoms at rest. Velocities are for the γ ray of 23.87 keV.", "The isomer shift is against CaSnO₃ or SnO₂, from the density at the nucleus by a straight line that is fitted to the measured shifts of 27 sites. How well it ranks similar crystals hasn't been tested.", "The values leave out spin–orbit coupling."], "values": {"sites": {"Sn": {"isomer_shift_mm_per_s": 1.5, "quadrupole_splitting_mm_per_s": 0}}}, "structure": {"cell": {"a": 6.613}, "sites": [["Y", "4a", 0, 0, 0], ["Ni", "4c", 0.25, 0.25, 0.25], ["Pd", "4d", 0.75, 0.75, 0.75], ["Sn", "4b", 0.5, 0.5, 0.5]], "relaxed_in": "r²SCAN", "starting_structure": "a calculated one from the Open Quantum Materials Database"}, "ground_state": {"method": "r²SCAN", "program": "dft", "energy_above_hull_meV_per_atom": 110, "magnetic_order": "none"}, "notes_on_the_results": {"notes": ["By Löwdin's projections, Sn's valence shell holds 1.33 s and 3.12 p electrons. These counts move charge from anions to cations, so they compare only between sites with like neighbours, and to about 0.03 electron. In a few test crystals an s electron was worth about +3.6 mm/s of shift, and a p electron −0.4."]}, "run_times": {"this_property": ["r²SCAN single point with electric field gradients, 2 runs (4 atoms): 31 s (5,488 k-points) and 64 s (24×24×24 k-mesh) on 4 vCPUs (Intel Xeon).", "r²SCAN single point (4 atoms, 14×14×14 k-mesh): 21 s on 4 vCPUs (Intel Xeon).", "Together these used 7.7 vCPU-minutes."]}}